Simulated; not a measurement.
{"formula": "Ge7Si9", "space_group": "P1", "property": "spin–orbit splittings at the band edges", "method": {"name": "r²SCAN with spin–orbit coupling", "program": "dft", "known_error": "In our tests on 11 semiconductors with no atom heavier than tellurium, r²SCAN's split-off energies were typically 5% under the measured ones (in Carrier and Wei, arXiv:cond-mat/0403409), while its gaps are usually too narrow, and its spin splittings have had only one test against measurement (Sakano et al., arXiv:1205.3005)."}, "notes": ["The bands, and so the gap, were made self-consistent with spin–orbit coupling, with no atom moved.", "Coordinates of k are in the reciprocal axes of the conventional cell."], "values": {"r²SCAN_gap_without_the_coupling_eV": 0.68, "r²SCAN_gap_with_the_coupling_eV": 0.64, "valence_top_at": "Γ", "conduction_bottom_at": "zone-boundary point k = (0, 0, 0.5)", "valence_split_off_energy_eV": 0.16, "valence_spin_splitting_meV": 0, "valence_spin_splitting_coefficient_α_eV_Å": "under 0.05", "conduction_spin_splitting_meV": 0, "conduction_spin_splitting_coefficient_α_eV_Å": "under 0.05"}, "structure": {"cell": {"a": 7.827, "b": 7.831, "c": 11.07, "alpha": 90, "beta": 89.99, "gamma": 90}, "sites": [["Ge", "1a", 0, 0, 0], ["Ge", "1a", 0.0003, 0.4942, 0.4994], ["Ge", "1a", 0.2482, 0.494, 0.1236], ["Ge", "1a", 0.2503, 0.7521, 0.2481], ["Ge", "1a", 0.252, 0.4981, 0.6296], ["Ge", "1a", 0.4953, 0.2483, 0.3771], ["Ge", "1a", 0.4953, 0.7504, 0.8791], ["Ge", "1a", 0.4992, 0.7494, 0.3796], ["Ge", "1a", 0.7463, 0.4941, 0.627], ["Ge", "1a", 0.748, 0.7494, 0.2465], ["Ge", "1a", 0.75, 0.0039, 0.6256], ["Ge", "1a", 0.7519, 0.2483, 0.249], ["Ge", "1a", 0.7519, 0.7495, 0.7528], ["Ge", "1a", 0.9991, 0.7532, 0.3768], ["Si", "1a", 0.0028, 0.0035, 0.502], ["Si", "1a", 0.0027, 0.2447, 0.3744], ["Si", "1a", 0.0027, 0.7469, 0.8764], ["Si", "1a", 0.2466, 0.2457, 0.2506], ["Si", "1a", 0.2465, 0.752, 0.7517], ["Si", "1a", 0.2483, 0.0001, 0.6282], ["Si", "1a", 0.2499, 0.246, 0.7538], ["Si", "1a", 0.2518, 0.0035, 0.1251], ["Si", "1a", 0.4957, 0, 0.5045], ["Si", "1a", 0.4984, 0.0037, 0.0024], ["Si", "1a", 0.498, 0.4978, 0.5021], ["Si", "1a", 0.4991, 0.2478, 0.8766], ["Si", "1a", 0.5008, 0.4945, 1.0001], ["Si", "1a", 0.7465, 0, 0.1228], ["Si", "1a", 0.7483, 0.2483, 0.7551], ["Si", "1a", 0.7499, 0.4978, 0.1213], ["Si", "1a", 0.9975, 0.498, 0.9975], ["Si", "1a", 0.9992, 0.2511, 0.8742]], "relaxed_in": "r²SCAN", "starting_structure": "a calculated one from the Open Quantum Materials Database"}, "ground_state": {"method": "r²SCAN", "program": "dft", "energy_above_hull_meV_per_atom": 9, "magnetic_order": "none"}, "notes_on_the_results": {"notes": ["Without the coupling, the valence edge at Γ has three levels within 30 meV. With it, the second pair of levels there lies 20 meV lower than the first, and the third 173 meV lower. That fits one threefold level which the crystal field has split, with a split-off energy of 161 meV, though the levels' orbitals weren't examined.", "Without the coupling, the conduction edge isn't a threefold level that lies clear of the other bands, so it gets no split-off energy.", "Spins at the valence edge: the band's two branches lie within 1 meV of each other. Near Γ they have no splitting that is linear in k, or one with a coefficient under 0.05 eV Å. The fit gives about 0.008, which is too small to be resolved here.", "Spins at the conduction edge: the band's two branches lie within 1 meV of each other. Near the zone-boundary point k = (0, 0, 0.5) they have no splitting that is linear in k, or one with a coefficient under 0.05 eV Å.", "The remaining notes are on the crystal's structure and ground state.", "At its size, the gap in r²SCAN is typically 20 to 40% too narrow, by our tests, and can be under half the real one."]}, "run_times": {"this_property": ["r²SCAN+SOC single point with band energies (32 atoms, 24 k-points, with a search for the band edges over many further k-points): 4.2 min on 16 vCPUs (AMD EPYC)."]}}